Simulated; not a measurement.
{"title": "Selective deposition: binding and first reactions of PhPO₃H₂ [phenylphosphonic acid] on bare Mo(110)", "notation": "A star marks what is bound to the surface.", "series": [{"series": "Selective deposition: PhPO₃H₂ [phenylphosphonic acid] on each surface", "what_changes": "the surface"}, {"series": "Selective deposition: each inhibitor on bare Mo(110)", "what_changes": "the inhibitor"}], "method": {"slab": "The slab was cut from the bulk crystal, with 4 atomic layers. The lowest 2 are held at the bulk's places. For this record DFT relaxed all but the 32 held atoms of the slab's 64 (Mo₆₄), in a periodic cell of 10.89 by 10.89 Å at 109° (1.12 nm²) that is 27.5 Å high.", "dft": "Plane-wave PAW DFT, with a cutoff of 540 eV (around which the plane waves fade out), a 3×3 mesh of k-points centred on Γ, Gaussian smearing of 0.2 eV and a dipole correction. Each gas is one molecule in a box, at the same cutoff. Structures were converged on r²SCAN+rVV10's own forces, to 0.03 eV/Å unless a doubt says otherwise, by our optimiser, in which a learned potential only chooses the next point. Each energy is then a single point with a search for lower electronic states, magnetic ones included. The values in optB88-vdW, rev-vdW-DF2 and RPBE are such single points on r²SCAN+rVV10's structures, and not those methods' own minima or saddles. RPBE has no dispersion term, so can put a state that dispersion binds, as it does a large adsorbed molecule, far too high.", "search_for_poses": "Poses of the whole molecule were proposed by the learned potential PET-MAD-S 1.6.0 and another learned potential, from 240 starts and by brief heating. DFT relaxed 6 of the lowest. The bound state is the lowest that stayed whole, of those and of the reactions' own starts, and a lower one may exist.", "search_for_reactions": "The sorts of reaction were chosen by rule, from the molecule's groups and the face's sites. Each was searched with the potential PET-MAD (PET-MAD-S 1.6, learned from r²SCAN without spin), with D3(BJ) added, from many docked starts at a few sites of each kind and from the lowest poses, by climbing from half-made bonds and by driving them. DFT followed the likeliest paths of the likeliest sorts, going by their tops and by how firmly their products are held. A product is its own path's, and a lower one may lie at another site. A saddle has a negative curvature in DFT, and was followed down on both sides. No barrier was searched for between the gas, the bound state and a path's own start. A lower path, or another reaction altogether, may exist.", "warnings": "The optimiser's points go through the program's interface for dynamics, which can warn of a trajectory's energy whenever the search jumps to an unrelated structure. A real change of electronic state at a given structure shows against its single point, and is then listed as a doubt.", "states": "All of these are r²SCAN+rVV10's, unless a key names another method. An atom's number is its place in the cell, and a bonded neighbour is any atom within about 1.3 times the sum of the covalent radii, which at a saddle can be a mere contact. Energies count from the surface before the step, with any arriving gas far away. An imaginary wavenumber is from DFT's curvature along a direction that the optimiser's model gave, so its size is a lower limit. Where a molecule has no bound empty level, its LUMO is a state of its box. A d band's centre is taken from 10 eV below the Fermi level to 5 eV above. The dipole is the whole cell's, and is positive where its positive end is on top. Lists of vibrations hold the other atoms still, and so can give a smaller imaginary one. Positions are those of the molecule and the atoms that hold it, with the vacuum along +z."}, "known_errors": ["This method's transition states missed our check against measurements: r²SCAN+rVV10 put 18 of 19, mostly of small molecules on silicon and metals, lower against the gas than experiments do, and was off by 0.38 eV on average (76% of their mean size, or 3.7 decades in a rate at 250 °C), and rev-vdW-DF2 by 0.30 eV (59%). A second check judged r²SCAN+rVV10's mean errors by pass marks that we fixed beforehand. Its measurements are mostly of small molecules, and its desorptions mostly of weakly bound ones, near 200 K. The 55 free-energy barriers to desorption from metals were 22% off, mostly too high, which passes, but is no better than guessing one value for all (rev-vdW-DF2 was 30% off, mostly too low, and misses). Without Au and Ag r²SCAN+rVV10's error is 32%, which would miss. The 31 on bare oxides and graphite were 18% off, which passes (rev-vdW-DF2 was 29% off, and misses). The 20 prefactors of desorption were 1.5 decades off, mostly too high, which only just passes, but is no better than guessing one value for all. The 16 free-energy barriers to a first reaction on metals were 26% off, mostly too low, which misses (rev-vdW-DF2 was 26% off, mostly too low, and misses). The 14 free-energy barriers to a layer's decomposition on metals were 51% off, mostly too high, which misses, and is no better than guessing one value for all (rev-vdW-DF2 was 50% off, and misses). The worst was four times too high, in a perfect layer that left its fragments no free site, and 3 more layers gave no value. The 10 chances that a precursor reacts at a collision were 4.2 decades off, too high in 8, which misses, and is no better than guessing one value for all (rev-vdW-DF2 was 4.0 decades off, too high in 8, and misses). About half of those references are our estimates from the dose that saturates a face, whereas the calculation is for its best site. The 12 chances that H₂ or CH₄ reacts at a collision with a metal were 1.6 decades off, too high in 12, which passes (rev-vdW-DF2 was 1.0 decades off, too high in 10, and passes). The 43 full layers' densities were 27% off, which misses. On metals the outcome was right for 42 of 43 molecules that react on heating, and 18 of 27 that leave whole, which misses. Another 5 of its slowest cases hadn't ended. No rate was checked for a precursor of Mo, Ru or Hf, on a native oxide, or for any precursor on a layer.", "In r²SCAN+rVV10, 39 bound states moved by 0.02 eV on average (1% of the binding), and by 0.2 eV at most. The tops of 34 fastest reactions moved by 0.11 eV (11% of the barrier): four were lower by 0.1 to 0.5 eV, and three were higher, the worst by 0.8 and 1.2 eV. Once a slower reaction's top fell by 0.5 eV, which made it the fastest. Both searches share their potentials and their rules for sites, so they can miss the same path.", "Outside the rates, energies are electronic ones, extrapolated to no smearing, with no zero-point, thermal or entropy terms and no spin–orbit coupling. They hold for this slab and coverage, and the slab's size wasn't varied for this case.", "The face is one ideal slab, without steps, defects or impurities other than any that its description names, and it carries one such molecule in each cell.", "These are calculated steps on ideal slabs, and no forecast of whether or where a film grows, even where the methods agree. A rule that we built on such steps called 22 of 50 published cases of selective deposition rightly (44%), where always saying “no selectivity” gets 25."], "binding": {"value": {"quantity": "adsorption energy, which is negative where it binds. With its sign turned it's the barrier to desorption, if none lies in the way of adsorption", "eV": {"r²SCAN+rVV10": -4.26, "optB88-vdW": -3.56, "rev-vdW-DF2": -3.79, "RPBE": -1.43}, "agreement": "The slab's 3 methods with dispersion agree on the sign, and span 0.70 eV, or 16% of r²SCAN+rVV10's value. RPBE, without dispersion, has the same sign as r²SCAN+rVV10."}, "relaxed_poses_above_the_lowest_in_r²SCAN+rVV10_eV": "0.00, 0.01, 0.03, 0.05, 0.14, 0.19. These are the relaxations' own energies, before any search for a lower magnetic state.", "held_by": "10 bonds between its C and the face's Mo, 2 bonds between its O and the face's Mo and 1 bond between its P and the face's Mo", "shortest_distances_Å": {"its C to the face's Mo": 2.18, "its O to the face's Mo": 2.19, "its P to the face's Mo": 3.09}, "its_most_stretched_bond": "C–C, by 6%", "states": {"the surface alone": {"bonded_neighbours_Å": {"Mo50": "10 Mo at 2.65 to 3.15", "Mo62": "10 Mo at 2.65 to 3.14"}, "bader_charges_e": {"Mo50": -0.07, "Mo62": -0.07}, "work_function_eV": 4.74, "d_band_centres_from_the_fermi_level_eV": {"Mo50": -0.34, "Mo62": -0.34}, "dipole_e_Å": 0.08}, "the free molecule": {"bonded_neighbours_Å": {"P66": "O65 1.47, O67 1.59, O68 1.61, C69 1.78", "C69": "C74 1.39, C70 1.40, P66 1.78", "C73": "H80 1.08, C74 1.39, C72 1.39"}, "bader_charges_e": {"P66": 3.65, "C69": -0.71, "C73": -0.01}, "homo_lumo_gap_eV": {"r²SCAN+rVV10": 5.07}}, "the bound molecule": {"bonded_neighbours_Å": {"Mo50": "C69 2.18, C74 2.59, C70 2.60, 10 Mo at 2.72 to 3.16, P66 3.09", "Mo62": "C73 2.20, C74 2.46, C72 2.63, 10 Mo at 2.72 to 3.15", "P66": "O65 1.51, O68 1.60, O67 1.62, C69 1.72, Mo50 3.09", "C69": "C70 1.47, C74 1.48, P66 1.72, Mo50 2.18", "C73": "H80 1.08, C74 1.44, C72 1.45, Mo62 2.20"}, "bader_charges_e": {"Mo50": 0.3, "Mo62": 0.3, "P66": 3.6, "C69": -1.04, "C73": -0.18, "sum over the atoms from the gas": -1.41}, "work_function_eV": 3.39, "dipole_e_Å": 0.89}}, "vibrations": {"method": "r²SCAN+rVV10, harmonic, with imaginary wavenumbers written as negative", "moving_atoms": "C6H7O3P", "zero_point_energy_less_the_reactants_eV": -0.11, "wavenumbers_per_cm": [3801, 3689, 3160, 3152, 3081, 3040, 2928, 1411, 1375, 1362, 1342, 1282, 1236, 1125, 1111, 1095, 1088, 1014, 1003, 980, 971, 921, 881, 867, 855, 847, 808, 690, 664, 650, 611, 549, 547, 510, 507, 466, 401, 379, 327, 313, 263, 258, 238, 230, 206, 190, 164, 144, 116, 97, 86]}, "positions_Å": "Mo49 3.66 5.11 12.71; Mo50 2.75 7.69 12.66; Mo51 1.82 10.25 12.67; Mo54 5.48 7.69 12.64; Mo62 0.00 7.70 12.66; Mo63 -0.95 10.30 12.61; O65 3.76 5.30 14.89; P66 3.87 6.73 15.37; O67 5.21 7.55 14.98; O68 4.09 6.65 16.96; C69 2.60 7.76 14.83; C70 2.72 9.22 14.76; C71 1.55 10.04 14.86; C72 0.26 9.43 14.63; C73 0.09 8.00 14.84; C74 1.25 7.16 14.70; H75 6.01 7.31 15.46; H76 3.83 5.79 17.30; H77 3.66 9.65 15.10; H78 1.61 11.02 15.33; H79 -0.62 10.04 14.90; H80 -0.80 7.61 15.32; H81 1.15 6.13 15.03"}, "reactions": [{"sort": "scission of its O–H bond", "equation": "PhPO₃H₂ → C₆H₆O₃P* + H*, by O–H scission", "reacting_bonds": {"where_the_path's_search_began": "with the molecule's H brought to a Mo atom bonded to ten Mo, and its O to a Mo atom bonded to ten Mo", "bonds_to_break": ["O67–H75"], "pairs_that_the_search_drew_together": ["H75–Mo54", "O65–Mo49"]}, "outcome": "One saddle was found on the path.", "values": [{"quantity": "barrier, from the bound molecule to the highest saddle", "eV": {"r²SCAN+rVV10": 0.13, "optB88-vdW": 0.1, "rev-vdW-DF2": 0.09, "RPBE": 0.08}, "agreement": "The slab's 3 methods with dispersion span 0.04 eV, or 31% of r²SCAN+rVV10's value."}, {"quantity": "energy of the highest saddle, from the reactants apart", "eV": {"r²SCAN+rVV10": -4.13, "optB88-vdW": -3.46, "rev-vdW-DF2": -3.71, "RPBE": -1.35}, "agreement": "The slab's 3 methods with dispersion agree on the sign, and span 0.67 eV, or 16% of r²SCAN+rVV10's value. RPBE, without dispersion, has the same sign as r²SCAN+rVV10."}, {"quantity": "reaction energy with all the products on the surface, from the reactants apart", "eV": {"r²SCAN+rVV10": -6.14, "optB88-vdW": -5.36, "rev-vdW-DF2": -5.56, "RPBE": -3.14}, "agreement": "The slab's 3 methods with dispersion agree on the sign, and span 0.78 eV, or 13% of r²SCAN+rVV10's value. RPBE, without dispersion, has the same sign as r²SCAN+rVV10."}], "notes": ["In the potential, 2 of the 44 paths that were found reached the product with no saddle."], "states": [{"state": "the path's start", "is": "a minimum", "energy_eV": -4.23, "lengths_Å": {"O67–H75": 1.0, "H75–Mo54": 2.51, "O65–Mo49": 2.14}, "bonded_neighbours_Å": {"Mo49": "O65 2.14, 10 Mo at 2.68 to 3.22", "Mo54": "10 Mo at 2.61 to 3.19", "O65": "P66 1.52, Mo49 2.14", "O67": "H75 1.00, P66 1.58", "H75": "O67 1.00"}, "bader_charges_e": {"Mo49": 0.29, "Mo54": -0.11, "O65": -1.51, "O67": -1.44, "H75": 0.56, "sum over the atoms from the gas": -1.35}, "work_function_eV": 3.74, "dipole_e_Å": 0.67, "other_bonds_since_the_reactants": "Mo50–C69, Mo50–C70, Mo50–C74, Mo51–C70, Mo51–C71, Mo51–C72, Mo62–C72, Mo62–C73 and 2 more formed"}, {"state": "the saddle", "is": "a saddle", "energy_eV": -4.13, "lengths_Å": {"O67–H75": 1.18, "H75–Mo54": 2.05, "O65–Mo49": 2.13}, "imaginary_wavenumber_per_cm": 1062, "bonded_neighbours_Å": {"Mo49": "O65 2.13, 10 Mo at 2.68 to 3.21", "Mo54": "H75 2.05, O67 2.47, 10 Mo at 2.68 to 3.16", "O65": "P66 1.52, Mo49 2.13", "O67": "H75 1.18, P66 1.57, Mo54 2.47", "H75": "O67 1.18, Mo54 2.05"}, "bader_charges_e": {"Mo49": 0.3, "Mo54": 0.09, "O65": -1.5, "O67": -1.42, "H75": 0.26, "sum over the atoms from the gas": -1.61}, "work_function_eV": 3.79, "dipole_e_Å": 0.64, "other_bonds_since_the_reactants": "Mo50–P66, Mo50–C69, Mo50–C70, Mo50–C74, Mo51–C70, Mo51–C71, Mo51–C72, Mo62–C72 and 3 more formed"}, {"state": "the path's end", "is": "a minimum", "energy_eV": -6.14, "lengths_Å": {"O67–H75": 3.09, "H75–Mo54": 3.07, "O65–Mo49": 2.09}, "bonded_neighbours_Å": {"Mo49": "O65 2.09, 10 Mo at 2.68 to 3.21", "Mo54": "O67 2.10, 10 Mo at 2.70 to 3.17", "O65": "P66 1.54, Mo49 2.09", "O67": "P66 1.53, Mo54 2.10", "H75": "Mo57 1.92, Mo53 2.04, Mo58 2.06"}, "bader_charges_e": {"Mo49": 0.3, "Mo54": 0.32, "O65": -1.49, "O67": -1.49, "H75": -0.5, "sum over the atoms from the gas": -2.35}, "work_function_eV": 3.92, "dipole_e_Å": 0.55, "other_bonds_since_the_reactants": "Mo50–P66, Mo50–C69, Mo50–C70, Mo50–C74, Mo51–C70, Mo51–C71, Mo51–C72, Mo53–H75 and 7 more formed"}], "vibrations_at_its_top": {"method": "r²SCAN+rVV10, harmonic, with imaginary wavenumbers written as negative", "moving_atoms": "C6H7MoO3P", "zero_point_energy_less_the_reactants_eV": -0.28, "wavenumbers_per_cm": [3777, 3161, 3155, 3057, 3056, 2937, 1412, 1372, 1363, 1341, 1285, 1252, 1235, 1111, 1096, 1084, 1067, 1003, 983, 972, 954, 919, 887, 869, 859, 843, 756, 699, 671, 660, 617, 554, 552, 530, 507, 493, 430, 363, 332, 273, 257, 240, 229, 215, 194, 179, 172, 160, 148, 134, 114, 96, 72, -1069]}, "positions_Å": {"the saddle": "Mo49 3.66 5.10 12.73; Mo50 2.75 7.69 12.65; Mo51 1.82 10.25 12.67; Mo54 5.47 7.69 12.63; Mo62 0.00 7.70 12.66; Mo63 -0.95 10.30 12.61; O65 3.72 5.29 14.85; P66 3.90 6.70 15.38; O67 5.31 7.32 15.07; O68 3.81 6.65 16.97; C69 2.63 7.75 14.81; C70 2.76 9.21 14.74; C71 1.61 10.05 14.85; C72 0.30 9.45 14.63; C73 0.12 8.02 14.84; C74 1.28 7.18 14.72; H75 5.95 6.65 14.34; H76 4.39 6.00 17.38; H77 3.72 9.62 15.08; H78 1.69 11.02 15.33; H79 -0.56 10.07 14.92; H80 -0.77 7.65 15.33; H81 1.18 6.14 15.06", "the path's end": "Mo49 3.66 5.10 12.74; Mo50 2.74 7.69 12.64; Mo51 1.82 10.26 12.66; Mo53 6.37 5.13 12.59; Mo54 5.45 7.72 12.73; Mo57 9.09 5.12 12.59; Mo58 8.15 7.72 12.58; Mo62 0.02 7.70 12.66; Mo63 -0.95 10.29 12.61; O65 3.82 5.34 14.81; P66 4.02 6.79 15.28; O67 5.31 7.47 14.80; O68 4.06 6.76 16.87; C69 2.64 7.76 14.81; C70 2.74 9.22 14.75; C71 1.57 10.04 14.84; C72 0.28 9.41 14.62; C73 0.13 7.98 14.84; C74 1.31 7.16 14.74; H75 7.82 6.03 13.70; H76 4.69 6.12 17.23; H77 3.69 9.65 15.07; H78 1.63 11.01 15.33; H79 -0.59 10.02 14.91; H80 -0.76 7.59 15.31; H81 1.23 6.12 15.06"}}, {"sort": "scission of one of its C–H bonds", "equation": "PhPO₃H₂ → C₆H₆O₃P* + H*, by C–H scission", "reacting_bonds": {"where_the_path's_search_began": "at a C bonded to two C and one H, with the molecule's H brought to a Mo atom bonded to ten Mo, and its C to a Mo atom bonded to ten Mo", "bonds_to_break": ["C74–H81"], "pairs_that_the_search_drew_together": ["H81–Mo63", "C74–Mo64"]}, "outcome": "One saddle was found on the path.", "values": [{"quantity": "barrier, from the bound molecule to the highest saddle", "eV": {"r²SCAN+rVV10": 0.96, "optB88-vdW": 0.9, "rev-vdW-DF2": 0.87, "RPBE": 0.89}, "agreement": "The slab's 3 methods with dispersion span 0.09 eV, or 9% of r²SCAN+rVV10's value."}, {"quantity": "energy of the highest saddle, from the reactants apart", "eV": {"r²SCAN+rVV10": -3.31, "optB88-vdW": -2.66, "rev-vdW-DF2": -2.92, "RPBE": -0.54}, "agreement": "The slab's 3 methods with dispersion agree on the sign, and span 0.65 eV, or 20% of r²SCAN+rVV10's value. RPBE, without dispersion, has the same sign as r²SCAN+rVV10."}, {"quantity": "reaction energy with all the products on the surface, from the reactants apart", "eV": {"r²SCAN+rVV10": -4.39, "optB88-vdW": -3.65, "rev-vdW-DF2": -3.9, "RPBE": -1.51}, "agreement": "The slab's 3 methods with dispersion agree on the sign, and span 0.74 eV, or 17% of r²SCAN+rVV10's value. RPBE, without dispersion, has the same sign as r²SCAN+rVV10."}], "states": [{"state": "the saddle", "is": "a saddle", "energy_eV": -3.31, "lengths_Å": {"C74–H81": 1.68, "H81–Mo63": 1.8, "C74–Mo64": 2.44}, "imaginary_wavenumber_per_cm": 1081, "bonded_neighbours_Å": {"Mo63": "H81 1.80, C74 2.16, 10 Mo at 2.62 to 3.25", "Mo64": "C69 2.17, C74 2.44, C70 2.55, 10 Mo at 2.63 to 3.17", "C74": "C73 1.47, C69 1.49, Mo63 2.16, Mo64 2.44, Mo59 2.47", "H81": "Mo63 1.80"}, "bader_charges_e": {"Mo63": 0.3, "Mo64": 0.31, "C74": -0.42, "H81": -0.17, "sum over the atoms from the gas": -1.59}, "work_function_eV": 3.86, "dipole_e_Å": 0.59, "other_bonds_since_the_reactants": "Mo49–O65, Mo52–O65, Mo59–C72, Mo59–C73, Mo59–C74, Mo60–C70, Mo60–C71, Mo64–C69 and 1 more formed"}, {"state": "the path's end", "is": "a minimum", "energy_eV": -4.39, "lengths_Å": {"C74–H81": 2.74, "H81–Mo63": 2.01, "C74–Mo64": 2.41}, "bonded_neighbours_Å": {"Mo63": "H81 2.01, C74 2.14, 10 Mo at 2.60 to 3.28", "Mo64": "C69 2.16, C74 2.41, C70 2.54, 10 Mo at 2.63 to 3.17", "C74": "C73 1.47, C69 1.49, Mo63 2.14, Mo64 2.41, Mo59 2.53", "H81": "Mo62 1.91, Mo63 2.01, Mo58 2.04"}, "bader_charges_e": {"Mo63": 0.44, "Mo64": 0.32, "C74": -0.5, "H81": -0.49, "sum over the atoms from the gas": -2.03}, "work_function_eV": 3.93, "dipole_e_Å": 0.55, "other_bonds_since_the_reactants": "Mo49–O65, Mo52–O65, Mo58–H81, Mo59–C72, Mo59–C73, Mo59–C74, Mo60–C70, Mo60–C71 and 4 more formed"}]}], "rates": {"about": "Rates are by transition-state theory, from each named method's energies on r²SCAN+rVV10's structures, with a value for each temperature. The spread is the range of the methods' logarithms. rev-vdW-DF2 and optB88-vdW are close kin, so their agreement shows little. Gases are ideal, with their translation, rigid rotation, symmetry number and spin. Calculated vibrations are r²SCAN+rVV10's harmonic ones, of the whole molecule and of the surface's light atoms that it engages. A small imaginary one counts as real, and any under 50 cm⁻¹ is raised to that. Estimated vibrations come from a rule of ours, which turns a gas's rigid motions into soft vibrations and is fitted to calculated ones, so their prefactors are only typical ones. On 919 calculated states, most of them outside that fit, it misses the free energy's thermal part by 12% on average (about 13-fold in a rate at 280 °C), and by far more with bulky ligands, so it's shifted to match a like calculated state where there is one. Every site is taken to cover 0.2 nm², to match the calculated one, to ignore its neighbours and to trap each molecule that strikes it while it's empty. Desorption follows from that by detailed balance. “At once” marks a constant over kT/h, about 10¹³ s⁻¹, where this theory fails and no spread is given. A reaction's rate is how fast an unreacted site is converted for good, if that were its only reaction. A product can fall back until its by-product leaves, or until a further step uses it up, which is assumed to take a second. Only the time that a site spends unreacted is counted, so a rate can exceed that step's. An H atom that splits off an arriving molecule on a metal is assumed not to return. The rate includes the wait for a molecule, so it can't exceed the collisions, and methods that all reach that limit may still differ on the barrier. Tunnelling, other conformers and a weakly bound molecule's free gliding are left out, so the spread isn't the whole error. These are single steps on an ideal face, and not rates of growth.", "celsius": [150, 250, 350, 450], "gas_pressure_Pa": 10, "log10_collisions_with_a_site_per_second": [4.3, 4.3, 4.2, 4.2], "the_whole_molecule": {"vibrations": "calculated", "entropy_of_adsorption_J_per_mol_K_at_250_C_and_1_bar": -231, "desorption": {"log10_prefactor_per_second_at_250_C": 20.1, "arrhenius_activation_energy_eV_at_250_C": {"r²SCAN+rVV10": 4.3, "rev-vdW-DF2": 3.83, "optB88-vdW": 3.6}, "log10_rate_constant_per_second": {"r²SCAN+rVV10": [-31.2, -21.4, -14.7, -10.0], "rev-vdW-DF2": [-25.6, -16.8, -10.9, -6.7], "optB88-vdW": [-22.8, -14.6, -9.1, -5.1], "spread": [8.4, 6.8, 5.6, 4.9]}}, "log10_share_of_sites_taken_if_it_did_not_react": {"r²SCAN+rVV10": [0.0, 0.0, 0.0, 0.0], "rev-vdW-DF2": [0.0, 0.0, 0.0, 0.0], "optB88-vdW": [0.0, 0.0, 0.0, 0.0], "spread": [0.0, 0.0, 0.0, 0.0]}}, "reactions": [{"equation": "PhPO₃H₂ → C₆H₆O₃P* + H*, by O–H scission", "vibrations": "calculated", "over_its_transition_state_from_the_bound_molecule": {"log10_rate_constant_per_second": {"r²SCAN+rVV10": ["at once", "at once", "at once", 13.2], "rev-vdW-DF2": ["at once", "at once", "at once", "at once"], "optB88-vdW": ["at once", "at once", "at once", "at once"]}}, "log10_reverse_rate_constant_per_second": {"r²SCAN+rVV10": [-10.3, -5.8, -2.7, -0.5], "rev-vdW-DF2": [-8.5, -4.3, -1.5, 0.6], "optB88-vdW": [-9.1, -4.8, -1.9, 0.2], "spread": [1.8, 1.5, 1.2, 1.1]}, "log10_chance_that_a_colliding_molecule_reacts_before_it_leaves": {"r²SCAN+rVV10": [0.0, 0.0, 0.0, 0.0], "rev-vdW-DF2": [0.0, 0.0, 0.0, 0.0], "optB88-vdW": [0.0, 0.0, 0.0, 0.0], "spread": [0.0, 0.0, 0.0, 0.0]}, "log10_rate_per_site_per_second_if_it_were_the_only_reaction": {"r²SCAN+rVV10": [4.3, 4.3, 4.2, 4.2], "rev-vdW-DF2": [4.3, 4.3, 4.2, 4.2], "optB88-vdW": [4.3, 4.3, 4.2, 4.2], "spread": [0.0, 0.0, 0.0, 0.0]}}, {"equation": "PhPO₃H₂ → C₆H₆O₃P* + H*, by C–H scission", "note": "By r²SCAN+rVV10 at 150 °C its H could return within a second, so its rate holds only if that H is carried off.", "vibrations": "calculated and estimated", "over_its_transition_state_from_the_bound_molecule": {"log10_prefactor_per_second_at_250_C": 13.0, "log10_rate_constant_per_second": {"r²SCAN+rVV10": [3.4, 5.2, 6.5, 7.4], "rev-vdW-DF2": [4.4, 6.1, 7.2, 8.0], "optB88-vdW": [4.1, 5.8, 7.0, 7.8], "spread": [1.0, 0.9, 0.7, 0.6]}}, "log10_rate_per_site_per_second_if_it_were_the_only_reaction": {"r²SCAN+rVV10": [3.3, 4.2, 4.2, 4.2], "rev-vdW-DF2": [4.1, 4.3, 4.2, 4.2], "optB88-vdW": [3.9, 4.3, 4.2, 4.2], "spread": [0.8, 0.1, 0.0, 0.0]}}]}, "run_times": ["placing of the adsorbate's starts, by geometry alone: 3 s on 4 vCPUs (Intel Xeon).", "relaxations with a learned potential, and not DFT, 2 runs (81 atoms): 1 to 58 s each on one shared H100.", "anneals by molecular dynamics, and relaxations with a learned potential, and not DFT, 3 runs (81 atoms): 14 to 43 s each on one shared H100.", "search for poses with the learned potential PET-MAD-S 1.6.0 and D3 (81 atoms): 1,328 s on 16 vCPUs (AMD EPYC).", "r²SCAN+rVV10 relaxation, with the learned potential PET-MAD choosing the steps, 7 runs (64 to 81 atoms): 94 to 775 s each on 16 vCPUs (AMD EPYC, Intel Xeon).", "r²SCAN+rVV10 single point, with a search for lower electronic states, 8 runs (64 to 81 atoms): 630 to 2,545 s each on 16 vCPUs (AMD EPYC, Intel Xeon).", "r²SCAN+rVV10 relaxation of a molecule in the DFT code, with the learned potential PET-MAD choosing the steps (17 atoms): 29 s on 8 vCPUs (AMD EPYC).", "r²SCAN+rVV10 single point of a molecule in the DFT code, with a search for lower electronic states (17 atoms): 55 s on 8 vCPUs (AMD EPYC).", "search for the step's paths with the learned potential PET-MAD and D3(BJ), 2 runs (81 atoms): 1,143 to 1,198 s each on 16 vCPUs (Intel Xeon).", "r²SCAN+rVV10 search for saddles and their ends in the DFT code, with the learned potential PET-MAD choosing the steps, 2 runs (81 atoms): 5,781 to 6,755 s each on 32 vCPUs (Intel Xeon).", "rev-vdW-DF2 single point of a molecule in the DFT code, with a search for lower electronic states (17 atoms): 54 s on 8 vCPUs (AMD EPYC).", "optB88-vdW single point of a molecule in the DFT code, with a search for lower electronic states (17 atoms): 43 s on 8 vCPUs (AMD EPYC).", "RPBE single point of a molecule in the DFT code, with a search for lower electronic states (17 atoms): 34 s on 8 vCPUs (AMD EPYC).", "rev-vdW-DF2 single point, with a search for lower electronic states, 2 runs (64 to 81 atoms): 327 to 767 s each on 16 vCPUs (AMD EPYC, Intel Xeon).", "optB88-vdW single point, with a search for lower electronic states, 2 runs (64 to 81 atoms): 302 to 544 s each on 16 vCPUs (AMD EPYC).", "RPBE single point, with a search for lower electronic states, 2 runs (64 to 81 atoms): 357 to 418 s each on 16 vCPUs (AMD EPYC).", "rev-vdW-DF2 single points on 3 structures in the DFT code, with a search for lower electronic states, 2 runs (81 atoms): 1,224 to 2,502 s each on 16 vCPUs (AMD EPYC, Intel Xeon).", "optB88-vdW single points on 3 structures in the DFT code, with a search for lower electronic states, 2 runs (81 atoms): 1,033 to 4,903 s each on 16 vCPUs (AMD EPYC, Intel Xeon).", "RPBE single points on 3 structures in the DFT code, with a search for lower electronic states, 2 runs (81 atoms): 1,114 to 3,285 s each on 16 vCPUs (AMD EPYC, Intel Xeon).", "r²SCAN+rVV10 force constants by finite differences in the DFT code, 7 runs (64 to 81 atoms): 376 to 9,830 s each on 16 vCPUs (AMD EPYC, Intel Xeon).", "r²SCAN+rVV10 force constants by finite differences in the DFT code (17 atoms): 1,446 s on 8 vCPUs (Intel Xeon)."]}